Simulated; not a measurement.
{"formula": "V5P3", "space_group": "P6_3/mcm", "property": "surface energy and work function", "of": {"face": "(1 0 -1 2)", "termination": "P, with V at 0.29 Å beneath it as cut"}, "method": {"name": "r²SCAN on a slab", "program": "dft", "known_error": "In our r²SCAN tests on four faces of Fe and Ni, work functions were 0.25 to 1.0 eV too low, and Fe's mean surface energy matched measurement; other magnets' are untested."}, "notes": ["Those differ slightly, which adds to the error of any difference between the runs, and can by itself fail a check.", "The slab was started in the crystal's magnetic order, and no other was tried at the face.", "The surface stress is rough: in our test on one face of a metal, it went from 0.8 to 1.9 N/m with the mesh and the thickness.", "The moments are sizes, for each element's outermost atoms, however deep those lie. Each is within a sphere whose radius is about 0.4 of its atom's shortest bond, so a change in that bond at the face changes the value by that alone.", "The cut breaks 31.3 V–P (2.46 to 2.56 Å) and 31.3 V–V (2.39 to 2.97 Å) bonds per nm², for the two new faces together.", "The slab is bare and stoichiometric. A learned potential (PET-OMat) chose its cut and starting positions, from which r²SCAN relaxed it. A reconstruction may have been missed, and no other thickness was tried."], "caution": "The crystal's structure or ground state is in some doubt; see the notes after the results.", "values": {"surface_energy_J_per_m2": 1.59, "work_function_eV": 4.42, "tensile_surface_stress_averaged_over_directions_N_per_m": 1.6, "outer_atoms_move_out_from_slab_middle_A": {"P": 0.04}, "moment_within_spheres_of_topmost_atoms_μB": {"V": 0.04}, "their_moment_within_spheres_in_the_crystal_μB": {"V": 0.42}}, "structure": {"cell": {"a": 6.923, "c": 4.787}, "sites": [["V", "4d", "1/3", "2/3", 0], ["V", "6g", 0.2552, 0, 0.25], ["P", "6g", 0.6139, 0, 0.25]], "relaxed_in": "r²SCAN", "starting_structure": "a calculated one from the Materials Project", "slab": {"atoms": 80, "thickness_A": 11.1, "surface_cell": {"a": 6.92, "b": 12.92, "gamma": 90.0}}}, "ground_state": {"method": "r²SCAN", "program": "dft", "energy_above_hull_meV_per_atom": 63, "magnetic_order": "ferrimagnetic", "kind_of_order_is_decided_in_this_method": false}, "notes_on_the_results": {"notes": ["The remaining notes are on the crystal's structure and ground state.", "The magnetic order is undecided, since the lowest states are too close to rank with confidence. DFT often gives a metal weak moments that the real one lacks, so this one's may not be real."]}, "run_times": {"this_property": ["The learned potential PET-OMat, first guess at the structure, which DFT may not use (16 atoms): 10 s on 4 vCPUs (Intel Xeon).", "The learned potential PET-OMat, screening and relaxations of candidate slabs, 3 runs (at most 96 atoms): from 43 s (1 face) to 3.2 min (11 faces) on 16 vCPUs (AMD EPYC), summing to 4.8 min.", "r²SCAN relaxation in a fixed cell, 3 runs (spin-polarised, cell with vacuum): from 2.0 min (32 atoms, 48 k-points, 5 steps) to 8.2 min (48 atoms, 36 k-points, 7 steps) on 16 vCPUs, summing to 17 min.", "r²SCAN single point, 5 runs (spin-polarised): from 79 s (16 atoms, 1,056 k-points) to 3.8 min (80 atoms, 40 k-points, cell with vacuum) on 16 vCPUs, summing to 13 min.", "r²SCAN single point (16 atoms, 896 k-points, spin-polarised): 72 s on 4 vCPUs (AMD EPYC 9R45).", "r²SCAN relaxation in a fixed cell (48 atoms, 36 k-points, spin-polarised, cell with vacuum, 5 steps): 2.9 min on one H100 GPU.", "r²SCAN single point, with its SCF unconverged (48 atoms, 64 k-points, spin-polarised, cell with vacuum): 38 min on 16 vCPUs (AMD EPYC).", "r²SCAN single point (48 atoms, 64 k-points, spin-polarised, cell with vacuum): 6.0 min on one H100 GPU.", "Together these used 20 vCPU-hours and 8.9 min of an H100.", "These runs were for 4 cuts of its faces together."]}}